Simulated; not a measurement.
{"formula": "LaMg4In2", "space_group": "P4_2/mnm", "property": "Bader charges", "method": {"name": "r²SCAN, with Bader's analysis of the density", "program": "our DFT code", "known_error": "In our tests on over 100 crystals, our DFT code's and VASP's mean charges of an element differed by 0.01 e in the median, and by about 0.3 e at most, in perchlorates, where our DFT code's match a calculation with all the electrons."}, "notes": ["A Bader charge is not an oxidation state: in a salt it's usually smaller, and in an alloy it also counts how the atoms share the space.", "Our own script averages the atoms' charges, and gives any maximum of the density on a bond between two like atoms of a non-metal or metalloid to those atoms.", "Electrons between the atoms, as in an electride, count as an atom's unless the density has a maximum there."], "structure": {"cell": {"a": 8.71, "c": 4.689}, "sites": [["La", "2a", 0, 0, 0], ["Mg", "8i", 0.1574, 0.595, 0], ["In", "4f", 0.2907, 0.2907, 0]], "relaxed_in": "r²SCAN", "starting_structure": "a calculated one from the Alexandria database"}, "values": {"mean_charges_e": {"La": 1.38, "Mg": 1.14, "In": -2.97}, "mean_basin_volumes_Å3": {"La": 27.3, "Mg": 11.3, "In": 52.6}}, "ground_state": {"method": "r²SCAN", "program": "our DFT code", "energy_above_hull_meV_per_atom": 21, "magnetic_order": "none"}, "run_times": {"this_property": ["Our DFT code, r²SCAN single point with Bader charges (14 atoms, 252 k-points): 38 s on 4 vCPUs (AMD EPYC)."]}}